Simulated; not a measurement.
{"formula": "KHC2O4", "space_group": "P2_1/c", "property": "surface energy and band edges", "of": {"face": "(1 0 -2)", "termination": "O, with C at 0.26 Å beneath it as cut"}, "method": {"name": "r²SCAN+rVV10 on a slab, with HSE06 for the band edges that are marked so", "program": "dft", "known_error": "In our tests on ten faces, ionisation energies were on average 0.4 eV off in HSE06 and 0.8 in r²SCAN, and up to 1.1 and 1.7 too low (MgO), and seven faces' affinities 0.3 and 0.4 eV off on average, and up to 0.9 and 1.2; the surface energy is untested."}, "notes": ["The band edges are the crystal's own, and leave out the face's states in the gap.", "The slab is bare and stoichiometric. A learned potential (PET-OMat) chose its cut and starting positions, from which r²SCAN+rVV10 relaxed it, with its middle held. A reconstruction may have been missed.", "The remaining notes are on the crystal's structure and ground state.", "The gap in r²SCAN+rVV10 is typically 20 to 30% too narrow, by our tests."], "structure": {"cell": {"a": 4.243, "b": 12.938, "c": 7.086, "beta": 98.37}, "sites": [["K", "4e", 0.2145, 0.0666, 0.2623], ["H", "4e", 0.1411, 0.7243, 0.9818], ["C", "4e", 0.3052, 0.155, 0.7189], ["C", "4e", 0.4125, 0.6748, 0.6198], ["O", "4e", 0.1359, 0.2326, 0.6657], ["O", "4e", 0.2709, 0.6025, 0.5348], ["O", "4e", 0.2713, 0.0652, 0.6572], ["O", "4e", 0.3437, 0.7277, 0.0864]], "relaxed_in": "r²SCAN+rVV10", "starting_structure": "a calculated one from the Materials Project", "slab": {"atoms": 192, "thickness_A": 17.4, "surface_cell": {"a": 10.23, "b": 12.94, "gamma": 90.0}}}, "values": {"surface_energy_J_per_m2": 0.24, "ionisation_energy_eV": 6.62, "electron_affinity_eV": 3.28, "ionisation_energy_hse06_eV": 7.49, "electron_affinity_hse06_eV": 2.82, "gap_at_face_eV": 2.79, "filled_surface_states_above_valence_top_eV": 0.56, "tensile_surface_stress_averaged_over_directions_N_per_m": -0.1, "outer_atoms_move_out_from_slab_middle_A": {"O": -0.81}}, "ground_state": {"method": "r²SCAN+rVV10", "program": "dft", "energy_above_hull_meV_per_atom": 82, "magnetic_order": "none"}, "notes_on_the_results": {"notes": ["The cut breaks 12.1 K–O (2.75 to 3.28 Å) bonds per nm², besides 3.0 K–O (3.44 Å) contacts, for the two new faces together.", "Another cut of this face gives 0.19 J/m²."]}, "run_times": {"this_property": ["The learned potential PET-OMat, first guess at the structure, which DFT may not use (32 atoms): 15 s on 4 vCPUs (AMD EPYC).", "The learned potential PET-OMat, screening and relaxations of candidate slabs, 4 runs: from 2.0 min (at most 128 atoms, 1 face) to 37 min (at most 128 atoms, 15 faces) on 16 vCPUs (AMD EPYC), summing to 54 min.", "r²SCAN+rVV10 relaxation in a fixed cell, 8 runs (cell with vacuum): from 16 s (32 atoms, 12 k-points, 8 steps) to 2.3 min (192 atoms, 4 k-points, 7 steps) on 16 vCPUs (AMD EPYC), summing to 10 min.", "r²SCAN+rVV10 single point, 14 runs: from 5 s (32 atoms, 36 k-points) to 66 s (192 atoms, 4 k-points, cell with vacuum) on 16 vCPUs, summing to 7.0 min.", "r²SCAN+rVV10 single point (32 atoms, 6 k-points, cell with vacuum): 16 s on 4 vCPUs (AMD EPYC).", "r²SCAN+rVV10 single point with band energies, 4 runs (cell with vacuum): from 32 s (64 atoms, 15 k-points, bands at 35 k-points) to 3.5 min (192 atoms, 4 k-points, bands at 14 k-points) on 16 vCPUs (AMD EPYC), summing to 8.5 min.", "r²SCAN+rVV10 single point with band energies, 2 runs (32 atoms, bands at 1 k-point): 12 s (18 k-points) and 12 s (20 k-points) on 4 vCPUs (AMD EPYC).", "HSE06 single point with band energies (32 atoms, 18 k-points, bands at 2 k-points): 17 s on 16 vCPUs (AMD EPYC).", "HSE06 single point, 4 runs (cell with vacuum): from 19 s (32 atoms, 6 k-points) to 2.1 min (128 atoms, 2 k-points) on 16 vCPUs (AMD EPYC), summing to 6.0 min.", "Together these used 23 vCPU-hours.", "These runs were for 4 cuts of its faces together."]}}